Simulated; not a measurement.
{"formula": "PtAgAu", "space_group": "C2/m", "property": "plasma frequency and Fermi velocity", "method": {"name": "r²SCAN", "program": "The DFT code and BoltzTraP2 26.3.1", "known_error": "In our tests on 28 metals, its plasma frequencies missed the measured ones by 13% in the median and were mostly too high, most of all in the magnets Fe and FeSn, at 1.7 and 2.6 times the measured."}, "notes": ["BoltzTraP2 interpolated the bands from 1700 irreducible k-points. The sums over the Fermi surface are at 300 K, without spin–orbit coupling. The plasma frequency is Drude's, unscreened. All electrons are taken to have one mean free path λ, which isn't calculated. Correlations that make electrons heavier are left out."], "structure": {"cell": {"a": 8.942, "b": 4.131, "c": 5.645, "beta": 107.5}, "sites": [["Pt", "4i", 0.166, 0, 0.0796], ["Ag", "4i", 0.4977, 0, 0.246], ["Au", "4i", 0.1689, 0, 0.5865]], "relaxed_in": "r²SCAN", "starting_structure": "a calculated one from the Alexandria database"}, "values": {"plasma_frequency_eV": 5.66, "rms_fermi_velocity_1e5_m_per_s": 7.45, "resistivity_times_mean_free_path_1e-16_ohm_m2": 12.4, "lowest_plasma_frequency_eV": 5.1, "highest_plasma_frequency_eV": 6.34, "resistivity_times_mean_free_path_along_best_axis_1e-16_ohm_m2": 11.0, "resistivity_times_mean_free_path_along_worst_axis_1e-16_ohm_m2": 13.5}, "ground_state": {"method": "r²SCAN", "program": "dft", "energy_above_hull_meV_per_atom": 52, "magnetic_order": "none"}, "notes_on_the_results": {"notes": ["The plasma frequency is 6.34 eV normal to the ab plane, 5.48 along b and 5.10 along a, with a root mean square of 5.66. On their own k-mesh, these sums have 0.37 states per eV and atom at the Fermi level.", "The resistivity times λ is 11.0 × 10⁻¹⁶ Ω m² normal to the ab plane, 13.2 along b and 13.5 along a, with a harmonic mean of 12.4."]}, "run_times": {"this_property": ["r²SCAN single point with band energies (6 atoms, 480 k-points, bands at 218 k-points): 39 s on 4 vCPUs (Intel Xeon).", "r²SCAN single point with band energies, 5 runs (6 atoms, 480 k-points): from 10 s (bands at 580 k-points) to 13 s (bands at 850 k-points) on 16 vCPUs (Intel Xeon), summing to 55 s.", "BoltzTraP2, band interpolation and Boltzmann transport, 3 runs (6 atoms, 4 bands): from 7 s (218 irreducible k-points) to 15 s (1,700 irreducible k-points) on 4 vCPUs (AMD EPYC), summing to 31 s.", "Together these used 19 vCPU-minutes."]}}